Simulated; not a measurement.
{"property": "adsorption energy", "adsorbate": "HCOOH", "adsorbate_name": "formic acid", "adsorbate_formula": "CH2O2", "surface": "bare Mo(110)", "series": ["Adsorption of the carboxylic acids, RCOOH, on bare Mo(110), changing the group R", "Adsorption of HCOOH on the close-packed faces of bare metals, changing the metal", "Adsorption of HCOOH on the metals, nitrides and oxides that meet in selective deposition, changing the surface"], "definition": "The energy of the slab with one adsorbate, less those of the relaxed clean slab and the free adsorbate, so that a negative one means binding. It has no zero-point, thermal or spin–orbit term.", "method": "Plane-wave PAW DFT in our DFT code, with a dipole correction and Gaussian smearing of 0.2 eV, extrapolated to none. r²SCAN+rVV10 relaxed the slabs at a cutoff of 570 eV with a Γ-centred 3×3 mesh. rev-vdW-DF2 and vdW-DF2 each relaxed the lowest structure and its references again, with no search of its own (so a looser form may be lower in it) and with the slab scaled to its own lattice, at 510 eV (570 for vdW-DF2). VASP 6.6.1 repeated the main single points at 600 eV, from two starts of the spins and with a free moment. In at least one of VASP's single points the second start didn't finish, so the first was taken. The free adsorbate is in a box, at Γ with 0.01 eV of smearing. Our DFT code's cutoffs are the middle of a smooth edge, and its single points have its search for lower electronic states. The slab's runs have no spin.", "slab": "The slab was cut from the bulk crystal, with 4 atomic layers. The lowest 2 are held at the bulk's places. Its cell has 64 Mo, and one adsorbate on one side, which is 0.89 per nm².", "search": "The learned potential PET-MAD with D3 and another learned potential proposed poses from 208 starts and 48 further moves. DFT took a few steps in 10 trials, and went on to relax 4. The search was for the whole molecule, and didn't look for its reactions, whose products may lie much lower. Starts were put in contact, so a barrier may lie between the gas and a structure here.", "known_errors": "Against 16 measured energies of NH₃ and small organic molecules on Cu, Ag, Au and Pt, r²SCAN+rVV10 failed our check. It missed them by 0.22 eV on average (31% of their mean), always binding too strongly, and changes between like cases by 0.22 eV (42%). The other methods' errors in the energies were 11% in rev-vdW-DF2, 34% in vdW-DF2 and 55% in RPBE (4 cases). Against the RPA on its own structures, on Cu, Ru, Mo and TiN, r²SCAN+rVV10 bound molecules more strongly by 0.42 eV on average (44%, in 38 cases), and atoms and radicals by 0.45 eV (12%, in 17). rev-vdW-DF2 did so by 21% and 13%. In 70 random cases, two searches that were at least as thorough as this one differed by over 0.05 eV in five (by up to 1.2 eV, or about 50%), and in a sixth only one of them found a minimum with the molecule whole. So a lower structure is missed in a few per cent or more. In 25 cases, 1.3 to 2 times the area moved the energy by 0.02 eV on average (1%), and 0.19 at most. On ten metallic faces two more held layers moved CO's and O's energies by 0.06 eV on average (2%), and by 0.13 at most.", "adsorption_energy_eV": {"r²SCAN+rVV10": -1.93, "rev-vdW-DF2": -1.69, "vdW-DF2": -1.2, "r²SCAN+rVV10 in VASP": -1.95}, "agreement": "The 3 functionals agree on the sign. They span 0.73 eV, or 38% of r²SCAN+rVV10's value.", "log10_of_the_desorption_rate_per_s": {"about": "Only an estimate, which takes the binding energy for the barrier. Its prefactor of 1e16 per second is assumed, and could be off by two or three powers of ten. Each 0.1 eV of error in the energy is about another, and r²SCAN+rVV10 mostly binds too strongly, so the true rate is probably higher, and may lie outside the range. A reaction may come first.", "150 °C": {"r²SCAN+rVV10": -7, "range_over_the_functionals": [-7, 2]}, "300 °C": {"r²SCAN+rVV10": -1, "range_over_the_functionals": [-1, 5]}}, "in_r²SCAN+rVV10": {"geometry": {"about": "A bond here is a distance within 0.4 Å of the sum of two covalent radii, or 0.3 Å with H.", "binding": "Its C is bonded to 1 Mo of the surface; 1 of its O is bonded to 2 Mo of the surface; 1 of its O is bonded to 1 Mo of the surface.", "bonds_to_the_surface": {"adsorbate C (which had bonds to 1 H and 2 O) to surface Mo": {"ang": [2.2], "bond_index_ICOBI": [0.59]}, "adsorbate O (which had bonds to 1 C) to surface Mo": {"ang": [2.13, 2.17], "bond_index_ICOBI": [0.38, 0.36]}, "adsorbate O (which had bonds to 1 C and 1 H) to surface Mo": {"ang": [2.23], "bond_index_ICOBI": [0.28]}}, "height_of_its_lowest_O_over_the_outermost_Mo_ang": 1.61, "its_most_changed_bonds_free_and_adsorbed_ang": {"C–O": [[1.197, 1.412], [1.343, 1.461]], "C–H": [[1.098, 1.094]], "O–H": [[0.97, 0.971]]}, "largest_move_in_the_slab_but_for_H_ang": {"Mo": 0.15}, "shortest_distance_to_its_periodic_images_ang": 8.52}, "parts_of_the_energy_eV": {"straining_the_slab": 0.24, "straining_the_adsorbate": 3.39, "joining_the_two_in_those_shapes": -5.56}, "rVV10's_term_within_the_whole_eV": -0.32, "bader_charges_e": {"net_on_the_adsorbate's_atoms": -1.03, "at_its_closest_bonds_before_and_after": {"adsorbate C (which had bonds to 1 H and 2 O)": [1.7, 0.65], "adsorbate O (which had bonds to 1 C)": [-1.21, -1.16], "adsorbate O (which had bonds to 1 C and 1 H)": [-1.15, -1.15], "surface Mo": [-0.07, 0.2]}}, "dipole_of_the_free_adsorbate_debye": 1.55, "work_function_clean_and_covered_eV": [4.74, 4.32], "d_band_centre_of_the_clean_site_from_the_fermi_level_eV": {"Mo": -0.22}, "vibrations": {"about": "Harmonic and unscaled. The slab is fixed but for atoms bonded to the adsorbate (unless 6.5 or more times as heavy as their partner), so some modes are partly the slab's. The zero-point change is with all of it fixed. The adsorbed list has only modes with over 12% of their kinetic energy on the adsorbate. Modes against the surface are rough, and those under 100 cm⁻¹ aren't listed.", "free_per_cm": [3706, 3030, 1809, 1400, 1300, 1117, 1044, 693, 631], "adsorbed_per_cm": [3634, 3022, 1300, 1228, 1112, 885, 834, 577, 493, 464, 394, 339, 260, 196, 180, 143, 140, 128, 125, 104], "change_of_zero_point_energy_on_adsorption_eV": 0.0}, "other_relaxed_structures": [{"binding": "Its C is bonded to 1 Mo of the surface; 1 of its O is bonded to 3 Mo of the surface; 1 of its O is bonded to 1 Mo of the surface.", "closest_bonds": ["adsorbate C (which had bonds to 1 H and 2 O) to surface Mo, 2.15 Å", "adsorbate O (which had bonds to 1 C) to surface Mo, 2.13 Å"], "energy_from_the_same_zero_eV": -1.92}, {"binding": "1 of its O is bonded to 2 Mo of the surface; 1 of its O is bonded to 1 Mo of the surface; its C is bonded to 2 Mo of the surface.", "closest_bonds": ["adsorbate O (which had bonds to 1 C) to surface Mo, 2.10 Å", "adsorbate O (which had bonds to 1 C and 1 H) to surface Mo, 2.19 Å"], "energy_from_the_same_zero_eV": -1.8}], "structure": {"about": "In Å, from the slab's nearest atom, with z along the outward normal.", "cell_ang": [[10.891, 0.0, 0.0], [-3.63, 10.268, 0.0], [0.0, 0.0, 24.0]], "adsorbate": ["O 2.13 0.59 2.17", "C 1.35 1.79 1.92", "O 0.03 1.41 1.60", "H 1.62 -0.05 2.69", "H 1.34 2.38 2.84"], "nearest_atoms_of_the_slab": ["Mo 0.00 0.00 0.00", "Mo -0.91 2.61 0.07", "Mo 1.91 2.68 -0.01", "Mo 2.80 0.02 0.12", "Mo -2.73 0.04 -0.04", "Mo 0.92 -2.51 -0.02", "Mo 0.94 1.34 -2.13", "Mo 4.57 2.64 -0.03", "Mo 0.94 5.20 -0.02", "Mo 5.45 0.08 -0.02"]}}, "as_the_other_functionals_relaxed_it": {"rev-vdW-DF2": {"lattice_longer_by_percent": 0.1, "bond_from_its_C_to_Mo_ang": 2.2}, "vdW-DF2": {"lattice_longer_by_percent": 2.7, "bond_from_its_C_to_Mo_ang": 2.25}}, "orbital_levels_from_the_vacuum_eV": {"about": "An empty level within 1.2 eV of the vacuum is left out.", "r²SCAN+rVV10": {"free_adsorbate": {"highest_filled": -7.23}}}, "runs_below": "They are those on the slab with its adsorbate, and any that ran out of memory. The references' had like inputs, and are left out with their warnings. The first steps were stopped after six on purpose, which our DFT code can call a failure.", "run_times": ["relaxations with a learned potential, and not DFT (69 atoms): 33 s on one shared H100.", "search for poses with the learned potential PET-MAD-S 1.6.0 and D3 (69 atoms): 535 s on 16 vCPUs (AMD EPYC).", "r²SCAN+rVV10 first steps from several poses in our DFT code, 3 runs (69 atoms): 429 to 2,329 s each on 8 vCPUs (AMD EPYC, Intel Xeon).", "r²SCAN+rVV10 relaxation in our DFT code, 3 runs (69 atoms): 148 to 270 s each on 8 vCPUs (AMD EPYC).", "r²SCAN+rVV10 forces at displaced structures, for vibrations, in our DFT code (69 atoms): 5,601 s on 8 vCPUs (AMD EPYC).", "run in our DFT code that needed more memory: 477 s on 8 vCPUs (AMD EPYC).", "r²SCAN+rVV10 single point in our DFT code (69 atoms): 448 s on 16 vCPUs (Intel Xeon).", "r²SCAN+rVV10 single point in our DFT code, 2 runs (69 atoms): 358 s each on 8 vCPUs (AMD EPYC).", "rev-vdW-DF2 relaxation in our DFT code (69 atoms): 230 s on 8 vCPUs (AMD EPYC).", "rev-vdW-DF2 single point in our DFT code (69 atoms): 113 s on 8 vCPUs (AMD EPYC).", "vdW-DF2 relaxation in our DFT code (69 atoms): 285 s on 8 vCPUs (AMD EPYC).", "vdW-DF2 single point in our DFT code (69 atoms): 160 s on 8 vCPUs (AMD EPYC)."]}